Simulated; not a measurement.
{"material": "A free film of polar orthorhombic (Pca2₁) HfO2 with (111) faces, 8 layers of cations thick, at its crystal's own lattice, with 4 × (O replaced by 2 F) on each face of the cell", "series": ["A free film of polar orthorhombic (Pca2₁) HfO2 with (111) faces, 8 layers of cations thick, at its crystal's own lattice, with both faces ended alike. What changes is the ending.", "A free film of polar orthorhombic (Pca2₁) HfO2 with (111) faces, at its crystal's own lattice, with 4 × (O replaced by 2 F) on each face of the cell. What changes is the thickness.", "A free film of HfO2 with faces that come from the fluorite cube's {111}, 8 layers of cations thick, at its crystal's own lattice, with 4 × (O replaced by 2 F) on each face of the cell. What changes is the phase and its face.", "A free film of a compound in the phase polar orthorhombic (Pca2₁) with (111) faces, 8 layers of cations thick, at its crystal's own lattice, with 4 × (O replaced by 2 F) on each face of the cell. What changes is the compound."], "method": "Plane-wave PAW DFT in VASP 6.6.1, with static nuclei and a 600 eV cutoff, on a neutral periodic film of Hf32O56F16 with 14 Å of vacuum and a dipole correction. It was cut from the crystal's r²SCAN+rVV10 structure (indexed on a cell of 5.225, 5.015 and 5.038 Å at 90.0°, 90.0° and 90.0°), with a face of 7.108 × 7.242 Å at 60.8°. Energies are on a 1×2 k-mesh that is shifted off Γ. Levels are on a 2×2 one with Γ, which can miss a band's edge, and so are HSE06's energies, as differences from r²SCAN+rVV10's. One-shot HSE06 is HSE06's energy and levels on r²SCAN+rVV10's orbitals, without self-consistency. There is no vibrational energy, substrate or electrode. The learned potential PET-MAD, with an electrostatic term of ours, relaxed 1956 arrangements of a face on 1 cut of the crystal, with the inside held, and then 40 whole films. It also relaxed 16 starts made from the forms that like films take at another thickness or strain, in a smaller cell or in a like compound. This film comes from such a start. With steps from PET-MAD, r²SCAN+rVV10 relaxed 7 structures, and this is the lowest that keeps the phase. The others ended +0.10, +0.20, +0.40, +0.66, +0.71 and +0.77 eV from it. No larger cell was searched, and no other phase unless this film or a like one fell into it. Every atom was free, with no symmetry. The other functionals' values are single points on that structure and on its crystal's. By our own marks, a film keeps its phase if at most a twentieth of its middle layers' bonds break, as few are new, and as vectors they lie within 0.35 Å of the crystal's on average. A bond that moves by over 1.2 Å counts as broken.", "known_errors": ["We have no measured energy for this sort of ending.", "The crystals' ionisation energies in HSE06, one-shot or self-consistent, against 9 from photoemission on oxides and GaN: 7% off on average (our mark is 10%), and 3 are too large in size; the changes between them are 71% off (mark 50%), and 24 of 27 go the right way. This missed our marks.", "A search with twice the effort, from another seed, found a lower form, by over 0.02 J/m², in 3 of 34 films with an ending or moved ions that keep their phase. The largest gain was 0.09 J/m², or 8% of their mean surface energy.", "The records give the forms so found, but a film with no such start may have missed as much.", "In PBEsol, Quantum ESPRESSO's energies for each area differ from VASP's by 1.1% on average, in 82 of our bare films.", "On average over the 348 of our bare HfO2 films that had both, one-shot HSE06 differs from self-consistent HSE06 by 0.3% in the energy for each area, +0.05 eV (+0.6%) in the ionisation energy and +0.13 eV (+2.5%) in the gap.", "Another code, our DFT code, with its own PAW files, puts the polar, antipolar and tetragonal crystals' r²SCAN+rVV10 energies over the monoclinic's within 2.1 meV per cation of VASP's, and within 3.5%."], "doubts": ["Some of these results are doubtful; see the notes after them."], "thickness_at_the_crystal's_density_nm": 2.35, "r²SCAN+rVV10_phase": "Of the 137 bonds that its middle has as cut, it has broken 0, and it has made 0 new. As vectors they lie 0.11 Å from the crystal's. The coordination there is 6.6. So it keeps its phase.", "energies": {"about": "The film's energy over that of its crystal and the gases, for the area of its two faces, so it's their mean. The cell takes up 16 HF and gives off 8 H2O, as free molecules at 0 K.", "excess_energy_J_per_m2": {"r²SCAN+rVV10": -0.822, "r²SCAN": -1.02, "PBEsol": -0.764, "LDA": -0.881, "one-shot HSE06": -0.878}, "the_compound's_usual_phase": "monoclinic (P2₁/c)", "the_film's_energy_over_that_phase's_crystal_and_the_gases_meV_per_cation": {"r²SCAN+rVV10": -99.2, "r²SCAN": -117.1, "PBEsol": -73.8, "LDA": -105.8, "one-shot HSE06": -81.9}, "its_own_crystal's_part_of_that_meV_per_cation": {"r²SCAN+rVV10": 44.8, "r²SCAN": 61.7, "PBEsol": 60.0, "LDA": 48.6, "one-shot HSE06": 71.9}, "coverage": "8.91 × (O replaced by 2 F) per nm²", "energy_of_the_change_from_the_bare_film_eV": {"for": "each (O replaced by 2 F)", "r²SCAN+rVV10": -1.894, "r²SCAN": -1.843, "PBEsol": -1.609, "LDA": -1.869, "one-shot HSE06": -1.634, "methods_agree_on_the_sign": "yes"}}, "r²SCAN+rVV10_stress": {"about": "The film's stress beyond its crystal's, as the mean of its two faces. It's positive where a face would shrink, and x is along the cell's first axis.", "excess_stress_N_per_m": {"xx": -1.15, "yy": -0.04, "xy": 0.2}}, "r²SCAN+rVV10_polarisation": {"the_crystal's_bound_charge_by_formal_charges": "0.91 e on each face of the cell (33 μC/cm²), positive on the bottom", "cations'_mean_shift_against_the_anions_along_x_y_and_the_normal_A": {"in_the_crystal": [0.204, -0.114, -0.168], "in_the_film's_middle": [0.199, -0.098, -0.064]}, "about_that_shift": "The film's is the crystal's, plus the mean change in each middle cation's offset from the centre of the 8 anions that are its nearest in the unstrained crystal.", "that_shift_in_the_middle_along_the_crystal's_as_percent_of_it": 76}, "levels_eV": {"the_top's_vacuum_over_the_bottom's": {"r²SCAN+rVV10": 1.93, "r²SCAN": 1.93, "PBEsol": 1.75, "LDA": 1.73}, "about_the_edges": "Against the vacuum beside each face. The film's own edges are its last filled and first empty levels, wherever in the film they lie. The crystal's edges are those of the bulk, placed by the mean potential at the middle layers' cations, so they leave out surface states and confinement.", "the_film's_own_edges": {"r²SCAN+rVV10": {"top": {"ionisation_energy": 8.71, "electron_affinity": 5.94}, "bottom": {"ionisation_energy": 6.78, "electron_affinity": 4.01}, "gap": 2.77}, "one-shot HSE06": {"top": {"ionisation_energy": 9.48, "electron_affinity": 5.42}, "bottom": {"ionisation_energy": 7.55, "electron_affinity": 3.49}, "gap": 4.06}}, "the_crystal's_edges": {"r²SCAN+rVV10": {"top": {"ionisation_energy": 9.76, "electron_affinity": 4.78}, "bottom": {"ionisation_energy": 7.83, "electron_affinity": 2.86}, "gap": 4.98}, "one-shot HSE06": {"top": {"ionisation_energy": 10.51, "electron_affinity": 4.28}, "bottom": {"ionisation_energy": 8.59, "electron_affinity": 2.35}, "gap": 6.23}}, "change_in_the_crystal's_ionisation_energy_from_the_bare_film_as_the_faces'_mean": {"r²SCAN+rVV10": 1.39, "one-shot HSE06": 1.39, "methods_agree_on_the_sign": "yes"}}, "r²SCAN+rVV10_structure": {"about": "Coordinations are Hoppe's effective ones, with their weighted bond lengths. An anion's charge is Bader's, with its hydrogens'. A face's anions are those down to 1.2 Å under its outer layer of cations.", "space_group_within_0.05_A": "P1", "its_cut_leaves_two_like_faces": false, "the_crystal": {"coordination": 6.8, "bond_A": 2.131, "bader_charge_e": 2.67, "anions": ["4 O on 3 cations at 2.10 Å, -1.32 e", "4 O on 4 cations at 2.17 Å, -1.34 e"]}, "layers_of_cations_from_the_top": {"coordination": [6.3, 6.5, 6.6, 6.6, 6.6, 6.7, 6.7, 6.4], "bond_A": [2.077, 2.117, 2.123, 2.123, 2.124, 2.124, 2.126, 2.083], "bader_charge_e": [2.74, 2.66, 2.66, 2.66, 2.66, 2.66, 2.67, 2.72]}, "spacings_between_them_A": [3.405, 2.97, 2.964, 2.96, 2.957, 2.944, 3.185], "their_changes_from_the_crystal's_percent": [15.9, 1.1, 0.9, 0.7, 0.6, 0.2, 8.4], "each_face's_anions_and_any_foreign_ones_inside": {"top": ["2 F on 1 cation at 1.89 Å, -0.68 e", "5 F on 2 cations at 2.11 Å, -0.74 e", "1 F on 3 cations at 2.27 Å, -0.79 e", "2 O on 3 cations at 2.07 Å, -1.25 e"], "bottom": ["2 F on 1 cation at 1.88 Å, -0.65 e", "3 F on 2 cations at 2.13 Å, -0.74 e", "1 F on 3 cations at 2.25 Å, -0.79 e", "2 O on 3 cations at 2.05 Å, -1.25 e", "2 O on 4 cations at 2.19 Å, -1.33 e"], "inside": ["2 F on 2 cations at 2.16 Å, -0.79 e"]}, "cell_A": [[7.108, 0.0, 0.0], [3.538, 6.319, 0.0], [0.0, 0.0, 41.3]], "fractional_positions": {"F": "0.1918 0.4081 0.8307; 0.0492 0.7834 0.7866; 0.8525 0.5144 0.7826; 0.4518 0.4159 0.7781; 0.2868 0.1748 0.7661; 0.7374 0.9084 0.7517; 0.8123 0.2314 0.7489; 0.1585 0.5651 0.7356; 0.8577 0.0275 0.2646; 0.3006 0.7371 0.2568; 0.7422 0.4028 0.2446; 0.0735 0.0466 0.2149; 0.4441 0.7114 0.2036; 0.8987 0.4973 0.1995; 0.6851 0.2785 0.1880; 0.1223 0.7266 0.1693", "Hf": "0.1377 0.4731 0.7865; 0.0158 0.9258 0.7364; 0.5146 0.4753 0.7311; 0.4647 0.9513 0.7272; 0.6769 0.6131 0.6660; 0.6563 0.1058 0.6646; 0.1451 0.1636 0.6629; 0.1394 0.6442 0.6580; 0.3324 0.2986 0.5941; 0.3189 0.7935 0.5929; 0.8117 0.8464 0.5897; 0.7984 0.3358 0.5870; 0.9920 0.9867 0.5223; 0.9798 0.4780 0.5206; 0.4703 0.5321 0.5183; 0.4578 0.0218 0.5154; 0.6515 0.6724 0.4510; 0.6393 0.1637 0.4489; 0.1303 0.2177 0.4464; 0.1172 0.7076 0.4437; 0.3109 0.3569 0.3791; 0.3018 0.8464 0.3773; 0.7886 0.9027 0.3749; 0.7758 0.3947 0.3722; 0.9785 0.0416 0.3100; 0.9591 0.5339 0.3052; 0.4461 0.5820 0.3035; 0.4399 0.0784 0.2996; 0.6605 0.7289 0.2335; 0.1185 0.2856 0.2331; 0.6151 0.2055 0.2287; 0.1239 0.7268 0.2146", "O": "0.3310 0.7846 0.7485; 0.6747 0.6280 0.7169; 0.1429 0.0904 0.7106; 0.5251 0.2049 0.7104; 0.9379 0.8765 0.6919; 0.4059 0.5802 0.6835; 0.4790 0.9369 0.6765; 0.9955 0.4821 0.6742; 0.8097 0.2745 0.6639; 0.3466 0.2959 0.6461; 0.7957 0.8159 0.6390; 0.1836 0.8952 0.6378; 0.5977 0.5790 0.6183; 0.0700 0.2682 0.6102; 0.6580 0.1706 0.6070; 0.1403 0.6195 0.6059; 0.4750 0.9624 0.5901; 0.0024 0.9823 0.5743; 0.4546 0.4969 0.5673; 0.8473 0.5815 0.5656; 0.2576 0.2666 0.5461; 0.7277 0.9601 0.5386; 0.3171 0.8563 0.5355; 0.8008 0.3074 0.5345; 0.1328 0.6503 0.5185; 0.6609 0.6698 0.5028; 0.1146 0.1805 0.4954; 0.5064 0.2682 0.4937; 0.9162 0.9523 0.4744; 0.3864 0.6472 0.4670; 0.9775 0.5413 0.4642; 0.4601 0.9939 0.4627; 0.7924 0.3364 0.4469; 0.3199 0.3569 0.4310; 0.7748 0.8641 0.4238; 0.1644 0.9544 0.4220; 0.5741 0.6371 0.4030; 0.0432 0.3376 0.3956; 0.6376 0.2262 0.3926; 0.1189 0.6801 0.3906; 0.4502 0.0231 0.3766; 0.9800 0.0463 0.3600; 0.4364 0.5446 0.3522; 0.8141 0.6444 0.3499; 0.2308 0.3195 0.3311; 0.7003 0.0250 0.3245; 0.3071 0.9069 0.3220; 0.7782 0.3664 0.3189; 0.1039 0.7141 0.3083; 0.6318 0.7281 0.2846; 0.0998 0.2212 0.2804; 0.4614 0.3333 0.2777; 0.9832 0.5868 0.2529; 0.4399 0.0434 0.2443; 0.3047 0.4002 0.2143; 0.7878 0.8952 0.2127"}}, "notes_on_the_results": {"doubts": ["By formal charges, the crystal's polarisation and any moved ions leave over 11 μC/cm² on each face. So its energy and stress include those of the field and the changed polarisation throughout it, and aren't its faces' own."]}, "run_times": ["a search of the faces with the learned potential PET-MAD, 5 runs (96 to 104 atoms): 299 to 693 s each on 16 vCPUs (AMD EPYC, Intel Xeon).", "relaxations with the learned potential PET-MAD, 5 runs (96 to 104 atoms): 42 to 106 s each on 8 vCPUs (AMD EPYC, Intel Xeon).", "a film's PBEsol single point in Quantum ESPRESSO (96 atoms): 1,686 s on 32 vCPUs (AMD EPYC).", "a crystal's PBEsol single point in Quantum ESPRESSO (12 atoms): 82 s on 8 vCPUs (AMD EPYC)."]}